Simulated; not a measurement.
{"formula": "Ba3CaBi2O9", "space_group": "P-3m1", "property": "surface energy and band edges", "of": {"face": "(0 0 0 1)", "termination": "half a plane of Ca, with Ba at 1.20 Å beneath it as cut"}, "method": {"name": "r²SCAN on a slab, with HSE06 for the band edges that are marked so", "program": "dft", "known_error": "In our tests on ten faces, ionisation energies were on average 0.4 eV off in HSE06 and 0.8 in r²SCAN, and up to 1.1 and 1.7 too low (MgO), and seven faces' affinities 0.3 and 0.4 eV off on average, and up to 0.9 and 1.2; the surface energy is untested."}, "notes": ["The cut leaves half of one plane on each side, and a face that ends in a whole plane can have very different values.", "The cut breaks 18.8 Ba–O (3.05 Å) and 9.4 Ca–O (2.24 Å) bonds per nm², for the two new faces together.", "The slab is bare and stoichiometric. A learned potential (PET-OMat) chose its cut and starting positions, from which r²SCAN relaxed it, with its middle held. A reconstruction may have been missed."], "caution": "Some of these results are doubtful; see the notes after them.", "structure": {"cell": {"a": 6.065, "c": 7.454}, "sites": [["Ba", "1a", 0, 0, 0], ["Ba", "2d", "1/3", "2/3", 0.3392], ["Ca", "1b", 0, 0, 0.5], ["Bi", "2d", "1/3", "2/3", 0.8301], ["O", "3e", 0.5, 0, 0], ["O", "6i", 0.1716, 0.8284, 0.6794]], "relaxed_in": "r²SCAN", "starting_structure": "a calculated one from the Alexandria database", "slab": {"atoms": 90, "thickness_A": 22.4, "surface_cell": {"a": 6.06, "b": 10.5, "gamma": 90.0}}}, "values": {"surface_energy_J_per_m2": null, "ionisation_energy_eV": 3.65, "electron_affinity_eV": 3.1, "ionisation_energy_hse06_eV": 4.35, "electron_affinity_hse06_eV": 2.97, "gap_at_face_eV": 0.54, "tensile_surface_stress_averaged_over_directions_N_per_m": 0.1, "outer_atoms_move_out_from_slab_middle_A": {"Ca": -0.24}}, "ground_state": {"method": "r²SCAN", "program": "dft", "energy_above_hull_meV_per_atom": 7, "magnetic_order": "none"}, "notes_on_the_results": {"notes": ["Relaxed in a learned potential, the crystal would itself distort in this face's cell. That may have lowered the surface energy by up to 0.12 J/m², so it isn't given as a value. The slab's free planes may have distorted too, so its other values are less sure.", "The values leave out spin–orbit coupling, which takes the crystal's gap from 0.54 to 0.54 eV, and can move both band edges.", "Another cut of this face gives 1.38 J/m², as the mean of its two sides.", "The remaining notes are on the crystal's structure and ground state.", "The crystal lies 7 meV per atom above another structure of this formula, one from the Materials Project in space group Immm.", "At its size, the gap in r²SCAN is typically 20 to 40% too narrow, by our tests, and can be under half the real one."]}, "run_times": {"this_property": ["The learned potential PET-OMat, first guess at the structure, which DFT may not use (15 atoms): 9 s on 4 vCPUs (AMD EPYC).", "The learned potential PET-OMat, screening and relaxations of candidate slabs, 3 runs (at most 128 atoms): from 2.4 min (1 face) to 13 min (12 faces) on 16 vCPUs, summing to 18 min.", "r²SCAN relaxation in a fixed cell, 10 runs (cell with vacuum): from 15 s (30 atoms, 36 k-points, 4 steps) to 97 s (90 atoms, 15 k-points, 6 steps) on 16 vCPUs (AMD EPYC), summing to 8.6 min.", "r²SCAN single point, 17 runs: from 8 s (15 atoms, 9×9×9 k-mesh) to 1.8 min (90 atoms, 40 k-points, cell with vacuum) on 16 vCPUs, summing to 10 min.", "r²SCAN single point, 3 runs: from 9 s (15 atoms, 5×5×5 k-mesh) to 36 s (30 atoms, 16 k-points, cell with vacuum) on 4 vCPUs, summing to 77 s.", "r²SCAN single point with band energies, 2 runs (90 atoms, 15 k-points, bands at 14 k-points, cell with vacuum): 62 s to 1.9 min each on 16 vCPUs (AMD EPYC).", "r²SCAN single point with band energies (15 atoms, 100 k-points, bands at 1 k-point): 8 s on 4 vCPUs (AMD EPYC).", "HSE06 single point with band energies (15 atoms, 100 k-points, bands at 3 k-points): 28 s on 16 vCPUs (AMD EPYC).", "HSE06 single point, 4 runs (cell with vacuum): from 64 s (30 atoms, 16 k-points) to 4.3 min (60 atoms, 6 k-points) on 16 vCPUs, summing to 11 min.", "Together these used 14 vCPU-hours.", "These runs were for 4 cuts of its faces together."]}}